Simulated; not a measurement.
{"formula": "In7IrVO8", "space_group": "F-43m", "property": "band gap and magnetic moments under pressure", "method": {"name": "r²SCAN, from cells of slightly less and more volume with the shape and atoms relaxed, at 0 K", "program": "dft", "known_error": "In our tests of r²SCAN on nine mostly stiff crystals without moments, the gap's dE/d ln V was on average 1.0 eV from the measured one and its dE/dP 7 meV per GPa, though a soft crystal's error per GPa can be many times that, and those tests say nothing of a magnet's slopes."}, "notes": ["The slopes leave out spin–orbit coupling, which can change them.", "The remaining notes are on the crystal's structure and ground state.", "r²SCAN can choose the wrong magnetic order, or give one to a crystal that really has none."], "caution": "The crystal's structure or ground state is in some doubt; see the notes after the results.", "structure": {"cell": {"a": 10.186}, "sites": [["In", "4a", 0, 0, 0], ["In", "24g", 0.5009, 0.25, 0.25], ["Ir", "4c", 0.25, 0.25, 0.25], ["V", "4b", 0.5, 0.5, 0.5], ["O", "16e", 0.6023, 0.6023, 0.6023], ["O", "16e", 0.8801, 0.8801, 0.8801]], "relaxed_in": "r²SCAN", "starting_structure": "a calculated one from the Open Quantum Materials Database"}, "values": {"gap_slope_with_pressure_meV_per_GPa": 36.6, "gap_slope_with_log_volume_eV": -4.81, "least_direct_gap_slope_with_log_volume_eV": -4.76, "log_moment_slope_with_log_volume": 0.08, "hydrostatic_bulk_modulus_GPa": 131}, "ground_state": {"method": "r²SCAN", "program": "dft", "energy_above_hull_meV_per_atom": 0, "band_gap_eV": 0.2, "band_gap_with_spin_orbit_eV": 0.2, "magnetic_order": "antiferromagnetic", "kind_of_order_is_decided_in_this_method": false}, "notes_on_the_results": {"notes": ["With 1% less and more volume (steps of 0.01 in ln V), and the shape and atoms relaxed, in the same magnetic order, the pressure changes by +1.35 and −1.28 GPa, which is a bulk modulus of 131 GPa.", "The r²SCAN gap changes by +48 meV when squeezed and by −49 meV when stretched, so dE/d ln V is −4.81 eV and dE/dP is 36.6 meV per GPa.", "The least direct gap changes by +47 meV when squeezed and by −48 meV when stretched, so its dE/d ln V is −4.76 eV and its dE/dP is 36.2 meV per GPa.", "The integral of the spin density's size, which is 0.07 μB per atom, changes by −0.10% when squeezed and by +0.07% when stretched, so d ln m/d ln V is 0.08.", "The remaining notes are on the crystal's structure and ground state.", "The magnetic order is undecided, since the orders that were compared may have ended in different structures or states.", "A distortion to a lower symmetry shifts atoms by up to 0.04 Å, which is averaged out in the structure that is given.", "The ground state's band edges weren't searched for again with spin–orbit coupling, so its gap with that may be too wide.", "Without a U, the gap in r²SCAN of a compound with moments on an open d shell can be several times too narrow."]}, "run_times": {"this_property": ["r²SCAN relaxation in a fixed cell, 6 runs (34 atoms, 72 k-points, spin-polarised): from 57 s (1 step) to 2.7 min (5 steps) on 16 vCPUs (AMD EPYC), summing to 11 min.", "r²SCAN single point with band energies, 3 runs (34 atoms, 72 k-points, bands at 74 k-points, spin-polarised): 92 s to 2.0 min each on 16 vCPUs (AMD EPYC), summing to 5.4 min.", "Together these used 4.4 vCPU-hours."]}}